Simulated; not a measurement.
{"formula": "Sc5Ni2PtIn2", "space_group": "P4/mbm", "property": "optical response and colour of a metal", "method": {"name": "r²SCAN", "program": "dft", "known_error": "In our tests on 21 metals, its reflectance near 633 nm missed the measured one by 4 percentage points in the median, but by 19 to 28 in copper, TiN and AuAl₂, and in an earlier test by 38 in VN."}, "notes": ["The spectrum is that of independent particles, without local fields or spin–orbit coupling. The free electrons' damping isn't calculated, but taken as 0.1 eV. The transitions between bands are smeared by 0.1 eV, and their lifetimes, which would smooth peaks and dips, are left out.", "A reflectance is a flat surface's at normal incidence, and the colour is that of its mirror reflection in daylight. They and ε are means over polarisations. The film is free-standing and has that mean ε, and the sunlight is AM1.5G. The sphere is far smaller than the wavelength, and a value for a range is a mean over photon energy.", "The lowest plasmon is taken as the first energy at which ε₁ rises through zero with an ε₂ under 2, or under 5 if that zero is sharp. The strongest peak of energy loss can lie far higher. Over 8 eV ε₁ often grazes zero, so the plasmon can be many eV wide, and another zero could have counted. Its energy hasn't been tested against measurement."], "values": {"unscreened_plasma_energy_of_free_electrons_eV": 2.94, "least_unscreened_plasma_energy_over_polarisations_eV": 2.66, "polarisation_of_plasmon_and_onset": "along c", "lowest_plasmon_eV": 12.68, "interband_onset_eV": null, "reflectance_percent": {"450 nm": 51, "550 nm": 49, "633 nm": 51, "650 nm": 52}, "permittivity_at_633_nm": {"ε1": -0.68, "ε2": 16}, "interband_ε2": {"0.5 eV": 71, "0.75 eV": 49, "1 eV": 43, "1.25 eV": 31, "1.5 eV": 21, "2 eV": 16, "3 eV": 13, "5 eV": 9.3}, "plasmonic_quality_−ε1/ε2_at_633_nm": 0.04, "colour_CIELAB": {"L*": 76, "a*": 3, "b*": -1, "C*": 3}, "sunlight_absorbed_by_an_opaque_piece_percent": 42, "daylight_through_a_10_nm_film_percent": 28, "width_of_hyperbolic_range_eV": 0.0, "absorption_of_a_small_sphere_in_water_um2_per_um3": {"400 to 700 nm": 16, "700 to 1350 nm": 5.8}, "mean_interband_ε2_from_800_to_2500_nm": 41}, "structure": {"cell": {"a": 10.862, "c": 3.261}, "sites": [["Sc", "2c", 0, 0.5, 0.5], ["Sc", "8j", 0.0689, 0.1996, 0.5], ["Ni", "4g", 0.3688, 0.8688, 0], ["Pt", "2a", 0, 0, 0], ["In", "4g", 0.1739, 0.6739, 0]], "relaxed_in": "r²SCAN", "starting_structure": "a calculated one from the Alexandria database"}, "ground_state": {"method": "r²SCAN", "program": "dft", "energy_above_hull_meV_per_atom": 63, "magnetic_order": "none"}, "notes_on_the_results": {"notes": ["The free electrons' plasma energy is 2.94 eV (2.7 across c and 3.4 along c). The plasmon is given for light polarised along c, where the crystal conducts best. That polarisation's ε₁ first rises through zero at 1.89 eV, but with an ε₂ of 15 that is too damped to count as a plasmon. The lowest zero that is sharp, or has little loss, is the plasmon at 12.68 eV.", "For light polarised along c, the ε₂ of the transitions between bands is already over 1 at 0.3 eV, the lowest energy that is looked at, so no onset is given. A clear window, in which it stays under 1 just above the plasmon, is looked for only where the plasmon lies under 5 eV.", "At 633 nm, by axis, ε is −1.7 + 17i across c and 1.3 + 16i along c. Depending on the polarisation, it reflects 53% across c and 49% along c, a contrast of 4 points.", "The absorption of a small sphere of it in water has no strong, clear peak between 0.5 and 5 eV, but rises to 53 μm² per μm³ by 5 eV. The sphere's plasmon needs ε₁ near −3.5 and a small ε₂.", "From 2.60 eV to 3.54 eV, ε₁ is negative for one polarisation and positive for another, and that is the widest of several such stretches. But to count as hyperbolic it has to be larger in size than ε₂ in both, and no such range is 0.05 eV wide. Within that stretch it comes nearest at 2.92 eV, where ε is −3.4 + 13i across c and 2.7 + 14i along c."]}, "run_times": {"this_property": ["r²SCAN single point with independent-particle optics (20 atoms, 144 k-points, 36-point k-mesh for the optics, 330 bands, k·p interpolation between the k-points): 6.3 min on 4 vCPUs (Intel Xeon)."]}}